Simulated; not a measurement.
{"formula": "Ag4TeO5", "space_group": "I4/m", "property": "dielectric response", "method": {"name": "r²SCAN perturbation theory, at 0 K", "program": "dft", "known_error": "In our tests against measurements, in r²SCAN, electronic permittivities were typically 5% off (81 crystals)."}, "notes": ["The values leave out spin–orbit coupling.", "The remaining notes are on the crystal's structure and ground state.", "r²SCAN puts Cu's and Ag's filled d levels too high, so such a compound's gap is typically 0.8 to 1.5 eV too narrow, and can close."], "caution": "Some of these results are doubtful; see the notes after them.", "values": {"static_permittivity": null, "electronic_permittivity": null, "ionic_permittivity": null, "refractive_index": null, "principal_refractive_indices": null, "birefringence": null, "reflectance_below_the_gap": null, "electronic_polarisability_Å3_per_formula_unit": null, "static_permittivity_tensor": null, "electronic_permittivity_tensor": null, "born_charges_e": null, "infrared_active_frequencies_cm-1": null, "permittivity_that_each_adds": null, "other_optical_frequencies_cm-1": null, "highest_polar_longitudinal_frequency_cm-1": null}, "structure": {"cell": {"a": 8.395, "c": 3.901}, "sites": [["Ag", "8h", 0.142, 0.3822, 0], ["Te", "2a", 0, 0, 0], ["O", "2b", 0, 0, 0.5], ["O", "8h", 0.0848, 0.7866, 0]], "relaxed_in": "r²SCAN", "starting_structure": "a calculated one from the Alexandria database"}, "ground_state": {"method": "r²SCAN", "program": "dft", "energy_above_hull_meV_per_atom": 18, "magnetic_order": "none"}, "notes_on_the_results": {"notes": ["The k-mesh may be coarse for the vibrations. It wasn't refined further, since a small error in their forces would change the static permittivity by under 4%.", "The numbers that follow are only as calculated, and are too unsure to count as results. In r²SCAN the least direct gap is only 0.28 eV, under our limit of 0.3 eV, below which the response to a field may not be converged.", "Electronic permittivity ε∞, with the ions held: 8.47 in the plane of a and b and 10.20 along c, with a mean of 9.05. Well below the gap and above the vibrations, the mean gives a refractive index of 3.008, and the birefringence is 0.283, with the higher index for a field along c. The least direct gap is only 0.28 eV in r²SCAN, whose gaps are usually too narrow, so the electronic permittivity and the figures that follow from it may be too large. In our tests r²SCAN's ε∞ was 7% above measurement in GaAs, but 29% in Cu₂O, whose band edge has d states.", "Born charges in e, as means over directions: Ag +1.43 (principal values +0.98, +1.53 and +1.77), Te +5.86, O1 −2.56 (principal values −5.04, −1.31 and −1.31), O2 −2.25 (principal values −2.92, −1.99 and −1.85).", "Static permittivity, with the ions free and the cell held: 17.8 in the plane of a and b and 20.4 along c, with a mean of 18.7. Of the 9.63 that the ions add to the mean permittivity, 2.83 comes from the vibration at 136 cm⁻¹ (kinetic energy 46% Ag, 30% O and 24% Te), 2.46 from that at 295 cm⁻¹ (80% O and 18% Te) and 1.61 from that at 339 cm⁻¹ (72% O and 27% Te). The lowest vibration that adds 0.1 or more is at 86 cm⁻¹ (82% Ag and 11% Te), and adds 0.92. The polar vibrations' mean frequency, weighted by what each adds and taken over inverse squares, is 153 cm⁻¹.", "Optical vibrations at Γ, without the longitudinal shift, run from 78 to 684 cm⁻¹, and number 27. The lowest optical vibration's kinetic energy is 95% Ag, and the highest one's 97% O. With the field that a long polar wave brings, the highest frequency in any direction is 714 cm⁻¹.", "The remaining notes are on the crystal's structure and ground state.", "Another structure of this formula, one from the Materials Project in space group C2/c, lies 8 meV per atom below the crystal."]}, "run_times": {"this_property": ["r²SCAN DFPT Γ-point phonons, permittivity and Born charges with their ground state (10 atoms, 320 k-points, further k-points of its own for the field's response): 82 s on 16 vCPUs (AMD EPYC)."]}}